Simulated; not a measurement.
{"formula": "Rb2Tl2Te2S", "space_group": "C2/m", "property": "electric field gradients and quadrupole couplings", "method": {"name": "r²SCAN+rVV10", "program": "dft", "known_error": "These runs use's own PAW data, which differ from the ground state's."}, "notes": ["The gradients are for atoms at rest. Vzz is the tensor's principal value of largest size. A coupling is the size of eQVzz/h, for the isotope's tabulated quadrupole moment Q (Stone, IAEA, INDC(NDS)-0833, 2021).", "Spin–orbit coupling is left out, which can move the gradients at and beside Tl and Te. In our tests it moved some heavy elements' by next to nothing, and Bi's in Bi₂Se₃ by over half.", "We haven't compared a gradient at Tl with measurement, so the known error doesn't cover it."], "caution": "Some of these results are doubtful; see the notes after them.", "structure": {"cell": {"a": 15.858, "b": 4.701, "c": 8.69, "beta": 124.41}, "sites": [["Rb", "4i", 0.4521, 0, 0.2088], ["Tl", "4i", 0.1914, 0, 0.2887], ["Te", "4i", 0.1652, 0, 0.6255], ["S", "2a", 0, 0, 0]], "relaxed_in": "r²SCAN+rVV10", "starting_structure": "a calculated one from the Alexandria database"}, "values": {"sites": {"Rb": {"Vzz_1e21_V_per_m2": 4.82, "asymmetry": 0.17, "Vzz_axis": "at 89° to its shortest bond (to S)", "isotope": "87Rb", "quadrupole_coupling_size_MHz": 15.6, "highest_NQR_line_MHz": 7.82}, "Tl": {"Vzz_1e21_V_per_m2": -17.4, "asymmetry": 0.81}, "Te": {"Vzz_1e21_V_per_m2": -19.2, "asymmetry": 0.11}, "S": {"Vzz_1e21_V_per_m2": 21.8, "asymmetry": 0.01, "isotope": "33S", "quadrupole_coupling_size_MHz": 36.6, "highest_NQR_line_MHz": 18.3}}}, "ground_state": {"method": "r²SCAN+rVV10", "program": "dft", "energy_above_hull_meV_per_atom": 49, "magnetic_order": "none"}, "notes_on_the_results": {"notes": ["At Tl, Te and S, a coarser mesh of k-points may change the gradient by up to a quarter, or by 0.04 × 10²¹ V/m² where it is small.", "Where the asymmetry is near 1, Vzz's sign and axis say little."]}, "run_times": {"this_property": ["r²SCAN+rVV10 single point with electric field gradients (7 atoms, 1,701 k-points): 43 s on 16 vCPUs (Intel Xeon).", "r²SCAN+rVV10 single point with electric field gradients on a coarser k-mesh as a check (7 atoms, 768 k-points): 72 s on 4 vCPUs (Intel Xeon).", "Together these used 16 vCPU-minutes."]}}